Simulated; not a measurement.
{"formula": "NaYTe4O10", "space_group": "P4_2/nbc", "property": "relaxed structure and ground state", "method": {"name": "vdW-DF3-opt2", "program": "VASP 6.6.1", "in_general": "The crystal is relaxed with density functional theory in VASP, a plane-wave PAW code, using vdW-DF3-opt2, a nonlocal van der Waals functional, with spin. DFT starts from a learned potential's guess (PET-MAD or PET-OMat) where that lies near the starting structure, and from the starting structure too where the guess goes far. A few collinear magnetic orders are tried wherever a moment survives, and the relaxation keeps the starting symmetry unless such an order lowers it. All this is at 0 K, for perfectly ordered crystals, without zero-point energy, spin–orbit coupling or a Hubbard U. VASP gives the energies, forces and stresses, and our own optimiser moves the atoms and the cell, with the stress corrected for the finite cutoff."}, "structure": {"origin_choice": 2, "cell": {"a": 8.931, "c": 13.454}, "sites": [["Na", "4c", 0.25, 0.25, 0.25], ["Y", "4a", 0.25, 0.25, 0], ["Te", "16k", 0.0353, 0.5589, 0.12], ["O", "8j", 0.5493, 0.5493, 0.25], ["O", "16k", 0.0267, 0.1272, 0.9487], ["O", "16k", 0.0919, 0.173, 0.3721]], "relaxed_in": "vdW-DF3-opt2", "starting_structure": "a measured one from the Crystallography Open Database", "before_relaxation": {"space_group": "P4_2/nbc", "origin_choice": 2, "cell": {"a": 8.934, "c": 13.485}, "sites": [["Na", "4c", 0.25, 0.25, 0.25], ["Y", "4a", 0.25, 0.25, 0], ["Te", "16k", 0.0348, 0.5557, 0.1218], ["O", "8j", 0.5466, 0.5466, 0.25], ["O", "16k", 0.03, 0.1254, 0.9464], ["O", "16k", 0.0924, 0.1694, 0.3716]]}}, "values": {"volume_Å3_per_atom": 16.77, "density_g_per_cm3": 4.84, "formation_energy_eV_per_atom": -1.703, "band_gap_eV": 3.12, "least_direct_gap_eV": 3.13, "magnetic_order": "none"}, "measured": ["Measured at 298 K: a = 8.934 Å and c = 13.485 Å (Kim et al., Inorganic Chemistry, 2014; COD 4341953). The relaxed volume is 0.3% smaller. In the measured cell, the relaxed fractional coordinates put every atom within 0.05 Å of its measured place."], "notes_on_the_results": {"notes": ["Relaxed NaYTe₄O₁₀: space group P4_2/nbc, 64 atoms in the primitive cell, 16.77 Å³ per atom, 4.84 g/cm³", "Neighbours: Na has 6 O (4 at 2.27 and 2 at 2.53 Å). Y has 8 O (4 at 2.33 and 4 at 2.38 Å). Te has 4 O (3 at 1.89 to 2.00 and 1 at 2.45 Å) [TeO₃ trigonal pyramid]. O1 has 2 Te at 2.00 Å (135° apart) and 1 Na at 2.53 Å. O2 has 2 Te at 1.90 and 2.45 Å and 1 Y at 2.38 Å. O3 has 1 Te at 1.89 Å, 1 Na at 2.27 Å and 1 Y at 2.33 Å. The shortest Na–Y distance is 3.36 Å.", "Formation energy: −1.703 eV per atom, from bcc Na (space group Im-3m), hcp Y (space group P6_3/mmc), trigonal Te (space group P3_121) and O₂ molecules.", "Magnetism: no moments survive from a start with parallel spins.", "Band gap (vdW-DF3-opt2): 3.12 eV, indirect, from a point near k = (0, 0, 0.22) to Γ. At their nearest, the two edges' k-points lie 0.10 Å⁻¹ apart. The least direct gap is 3.13 eV, at Γ. Here k is in the reciprocal axes of the conventional cell."]}, "run_times": {"this_calculation": ["The learned potential PET-MAD, first guess at the structure, which DFT may not use (64 atoms): 19 s on 4 vCPUs (AMD EPYC).", "VASP, vdW-DF3-opt2 single point, 2 runs (64 atoms): 9.7 min (4 k-points, spin-polarised, light settings) and 15 min (36 k-points) on 32 vCPUs.", "The learned potential PET-OMat, finite-difference Hessian to precondition DFT's relaxation (64 atoms): 15 s on 4 vCPUs (AMD EPYC).", "VASP, vdW-DF3-opt2 relaxation (64 atoms, 4 k-points, 4 steps): 14 min on 32 vCPUs (AMD EPYC).", "VASP, vdW-DF3-opt2 single point with band energies (64 atoms, 8 k-points, bands at 60 k-points): 42 min on 32 vCPUs (Intel Xeon).", "Together these used 43 vCPU-hours."]}}